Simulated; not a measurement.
{"molecule": "iBu", "what": "The cross section and rate for the ionisation of isobutyl radical by electrons, with its polarisability, in the gas", "formula": "C4H9", "smiles": "[CH2]C(C)C", "about": "Each species is calculated as one molecule in vacuum, in its lowest form found. Molecules are chosen to fill series, and some have never been made.", "method": {"structure": "The lowest form found of the neutral, a doublet, from starts that the learned potential OrbMol-v2 proposed. It was relaxed in ωB97X-D3(BJ), in PySCF.", "cross_section": "The binary-encounter-Bethe (BEB) model of Kim and Rudd (Phys. Rev. A 50, 3954), a formula with no fitted constant, on the binding and kinetic energies of Hartree–Fock orbitals from PySCF 2.15.1. Those are in def2-TZVP. The level with the largest share (99%) of the orbital that ωB97X-D3(BJ)'s ion lacks is moved to ωB97M-V's vertical ionisation energy, as is any that lies above that, and the others keep Hartree–Fock's energies, which are often too deep. The rates depend strongly on those levels, so they're rougher than the peak. It's the total over all the ions that a collision gives, but leaves out excitation followed by autoionisation. Orbitals of like energies are listed together.", "on_G₀W₀'s_levels": "The same sum, on ωB97X-D3(BJ)'s orbitals in that basis, with their binding energies from PySCF's G₀W₀ (density-fitted, by analytic continuation), and with no level moved. Each estimates a band of the photoelectron spectrum, without spin–orbit coupling, though beyond about 20 eV a real band often breaks up into satellites. Levels that DFT puts deeper than 40 eV only keep DFT's energies, and are marked so. A level's make-up is Löwdin's, in the free atoms' orbitals. Each spin has levels of its own, which only roughly stand for the ion's multiplets.", "dipole_and_polarisability": "ωB97M-V without its VV10 term, in PySCF, with all electrons in x2c-TZVPPall and diffuse functions. The polarisability is the electronic part alone, from the dipole in small static fields."}, "checks_against_measurements": ["On 13 measured peak cross sections of main-group molecules (etchants, CO2 and halides of Si, Ga, Ge and Sn), BEB on Hartree–Fock's levels is off by a mean of 1.54 Å² (20.6%), and it misses the limits that were set beforehand (20% in values, 50% in their differences, and 85% of those with the right sign). Its mean signed error is -9.8%, and its largest is 3.71 Å². Its differences between related molecules are 38% off, and 10 of the 11 that are clearly not zero have the right sign. On those 13, BEB on G₀W₀'s levels is off by 22.7%, and misses the limits too. On 7 more (alcohols, oxides of nitrogen and C2H2), which are too few to judge, the two are off by 12.5% and 20.6%, or 16.1% and 19.5% with a rough value for SiMe4.", "The rates, and the cross sections away from the peak, aren't checked.", "On 240 measured photoelectron bands up to 20 eV, of 50 small closed-shell molecules with no metal (matched in order), G₀W₀ is off by a mean of 0.24 eV (1.6%) and at most 1.0 eV, which passes the limit of 3% that was set beforehand. On 58 measured first bands of closed shells, many with heavy atoms, G₀W₀ is off by a mean of 0.15 eV (1.3%) and at most 0.5 eV, which passes the limit of 3% that was set beforehand. Radicals' aren't checked.", "On 16 measured polarisabilities (of hydrides, halides, three metallocenes and OsO4), ωB97M-V is off by a mean of 0.31 Å³ (3.6%), which passes the limit of 6% that was set beforehand, as do its trends. It had no case like this one, so this counts as unchecked."], "vertical_ionisation_energy_eV": {"ωB97M-V": 8.17, "PBE0-D3(BJ)": 8.32, "r²SCAN-D4": 8.4, "B2GP-PLYP-D3(BJ)": 8.25, "CCSD(T)": 8.3}, "Hartree–Fock_orbitals_[binding_eV,kinetic_eV,electrons]": [[9.5, 32.7, 1, "moved to the ionisation energy"], [12.7, 30.2, 1], [12.7, 34.3, 2], [13.1, 32.6, 2], [13.4, 31.1, 1], [14.0, 28.3, 2], [14.5, 26.9, 2], [16.1, 26.2, 3], [16.6, 25.5, 2], [17.0, 24.8, 1], [20.2, 32.6, 1], [20.8, 33.2, 1], [23.7, 35.3, 1], [25.2, 35.4, 3], [29.3, 35.2, 2], [305.3, 435.9, 8]], "BEB_cross_section_Å²": {"10 eV": 0.197, "12 eV": 0.402, "15 eV": 1.17, "20 eV": 3.49, "30 eV": 7.1, "50 eV": 10.2, "70 eV": 10.8, "100 eV": 10.5, "200 eV": 8.32, "500 eV": 4.85, "1000 eV": 2.93}, "its_peak": {"eV": 74, "Å²": 10.8}, "BEB_rate_coefficient_for_Maxwellian_electrons_m³_per_s": {"kT = 2 eV": {"value": 2.7e-16, "with_the_methods'_highest_and_lowest_ionisation_energies": [2.4e-16, 2.7e-16]}, "kT = 3 eV": {"value": 2e-15, "with_the_methods'_highest_and_lowest_ionisation_energies": [1.8e-15, 2e-15]}, "kT = 5 eV": {"value": 1.3e-14, "with_the_methods'_highest_and_lowest_ionisation_energies": [1.2e-14, 1.3e-14]}, "kT = 10 eV": {"value": 7e-14, "with_the_methods'_highest_and_lowest_ionisation_energies": [7e-14, 7e-14]}}, "on_G₀W₀'s_levels": {"G₀W₀_levels_[binding_eV,kinetic_eV,electrons,make-up]": [[8.5, 32.8, 1, "89% C 2p"], [12.1, 34.9, 2, "75% C 2p, 22% H 1s"], [12.3, 32.4, 2, "65% C 2p, 32% H 1s"], [12.5, 32.1, 2, "66% C 2p, 32% H 1s"], [13.4, 29.1, 2, "56% C 2p, 42% H 1s"], [13.9, 27.6, 2, "60% C 2p, 37% H 1s"], [15.2, 26.8, 3, "67% C 2p, 28% H 1s"], [15.6, 26.0, 2, "67% C 2p, 28% H 1s"], [15.9, 25.5, 1, "69% C 2p, 25% H 1s"], [18.6, 33.6, 1, "35% H 1s, 34% C 2p"], [18.9, 34.0, 1, "35% C 2p, 34% H 1s"], [21.4, 36.3, 1, "48% C 2s, 29% H 1s"], [22.3, 36.1, 3, "49% C 2s, 32% H 1s"], [25.5, 35.9, 2, "66% C 2s, 21% H 1s"], [279.4, 435.5, 8, "99% C 1s", "DFT's"]], "BEB_cross_section_Å²": {"10 eV": 0.152, "12 eV": 0.345, "15 eV": 1.42, "20 eV": 4.1, "30 eV": 8.08, "50 eV": 11.2, "70 eV": 11.9, "100 eV": 11.5, "200 eV": 8.98, "500 eV": 5.21, "1000 eV": 3.14}, "its_peak": {"eV": 72, "Å²": 11.9}, "BEB_rate_coefficient_for_Maxwellian_electrons_m³_per_s": {"kT = 2 eV": 2.7e-16, "kT = 3 eV": 2.2e-15, "kT = 5 eV": 1.5e-14, "kT = 10 eV": 8e-14}, "agreement": "Its first level, at 8.46 eV, is 4% above ωB97M-V's vertical ionisation energy. Its peak is 9% above that on Hartree–Fock's levels, and its rate at kT = 3 eV is 11% above theirs."}, "in_ωB97M-V": {"dipole_moment_D": 0.35, "mean_polarisability_Å³": 7.99}, "atoms_in_ωB97X-D3(BJ)_Å": "C 0.000 0.000 0.000; C -0.821 -0.929 0.837; C -0.312 -2.373 0.747; C -2.313 -0.837 0.490; H -0.410 0.958 -0.335; H 1.070 -0.180 -0.148; H -0.714 -0.612 1.898; H 0.752 -2.440 1.028; H -0.414 -2.757 -0.282; H -0.881 -3.037 1.417; H -2.490 -1.163 -0.548; H -2.915 -1.476 1.156; H -2.682 0.197 0.586", "run_times": ["ωB97X-D3(BJ) relaxations of a neutral species, with its vibrations, and its single points in four functionals and with spin–orbit coupling, and its ions at that structure, its Hartree–Fock orbitals and its dipole in small fields, in PySCF (13 atoms): 312 s on 4 vCPUs (AMD EPYC).", "ωB97X-D3(BJ) single points of a neutral and its cation, with the neutral's Hartree–Fock orbitals and G0W0 levels, in PySCF (13 atoms): 28 s on 4 vCPUs (AMD EPYC)."]}